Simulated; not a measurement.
{"formula": "Mn2FeAl", "space_group": "Pmmm", "property": "electric field gradients and quadrupole couplings", "method": {"name": "r²SCAN", "program": "dft", "known_error": "In our tests on 74 crystals, none a known magnet or with a U, 83 quadrupole couplings lay typically 10% from the measured ones, but small ones can be far off, and in four salts with nearly degenerate d orbitals Fe's Mössbauer splittings were mostly 1.6 to 3 times too large."}, "notes": ["The gradients are for atoms at rest. Vzz is the tensor's principal value of largest size. A coupling is the size of eQVzz/h, for the isotope's tabulated quadrupole moment Q (Stone, IAEA, INDC(NDS)-0833, 2021). A site's number counts its element's sites in the structure's order.", "The gradients are those of the magnetic state, whose order, uneven filling of the orbitals or slight distortion can give a site a gradient or an asymmetry that the structure's symmetry forbids. Where it makes a site's atoms differ, the largest is given. An NQR line leaves out the hyperfine field of that order, which would split it.", "The remaining notes are on the crystal's structure and ground state.", "r²SCAN puts the magnetic metals Cr, Fe and Co too low in energy beside many of their compounds, so one that has been made can seem unstable, most of all where that element is among its competing phases.", "r²SCAN can give a metal moments that are too large, or that the real one lacks, and can choose the wrong order.", "r²SCAN's large moments on Mn made several metals' volumes over 5% too large in our tests."], "caution": "Some of these results are doubtful; see the notes after them.", "structure": {"cell": {"a": 3.786, "b": 3.852, "c": 3.643}, "sites": [["Mn", "1a", 0, 0, 0], ["Mn", "1f", 0.5, 0.5, 0], ["Fe", "1d", 0.5, 0, 0.5], ["Al", "1g", 0, 0.5, 0.5]], "relaxed_in": "r²SCAN", "starting_structure": "a calculated one from the Alexandria database"}, "values": {"sites": {"Mn1": {"Vzz_1e21_V_per_m2": -3.15, "asymmetry": 0.21, "isotope": "55Mn", "quadrupole_coupling_size_MHz": 25.2, "highest_NQR_line_MHz": 7.49}, "Mn2": {"Vzz_1e21_V_per_m2": -3.95, "asymmetry": 0.36, "isotope": "55Mn", "quadrupole_coupling_size_MHz": 31.5, "highest_NQR_line_MHz": 9.22}, "Fe": {"Vzz_1e21_V_per_m2": -3.24, "asymmetry": 0.36}, "Al": {"Vzz_1e21_V_per_m2": 0.28, "asymmetry": 0.96, "Vzz_axis": "along c", "isotope": "27Al", "quadrupole_coupling_size_MHz": 0.993, "highest_NQR_line_MHz": 0.264}}}, "ground_state": {"method": "r²SCAN", "program": "dft", "energy_above_hull_meV_per_atom": 29, "magnetic_order": "antiferromagnetic"}, "notes_on_the_results": {"notes": ["By Löwdin's projections, Al's p orbital along the axis of Vzz holds 0.91 electrons, and the two across it 0.95 each on average. These counts move charge from anions to cations, so they compare only between sites with like neighbours, and to about 0.03 electron. In our tests an imbalance of under 0.2 electron followed the gradient poorly.", "At Mn1, Mn2 and Fe, a coarser mesh of k-points may change the gradient by up to a quarter, or by 0.04 × 10²¹ V/m² where it is small.", "Where the asymmetry is near 1, Vzz's sign and axis say little.", "The remaining notes are on the crystal's structure and ground state.", "The crystal's relaxation moved far from the starting structure.", "The crystal's structure is within 0.1 Å of space group P4/mmm.", "In its magnetic order, a distortion shifts atoms by up to 0.07 Å, which is averaged out in the structure that is given."]}, "run_times": {"this_property": ["r²SCAN single point with electric field gradients, 2 runs (8 atoms, spin-polarised): 44 s (1,716 k-points) and 56 s (3,762 k-points) on 16 vCPUs (AMD EPYC).", "r²SCAN single point (8 atoms, 880 k-points, spin-polarised): 31 s on 16 vCPUs (AMD EPYC).", "Together these used 35 vCPU-minutes."]}}